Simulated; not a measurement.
{"fragment": "Ru(dmpd)2", "formula": "RuC14H22", "covered_by": "dmpd*, 2 in the cell, or 1.3 a nm²", "abbreviations": {"dmpd": "2,4-dimethylpentadienyl, C7H11"}, "face": "Ru(0001)", "about": "Part of a network of reactions for the thermal atomic layer deposition of Ru on itself. The slab was cut from the crystal at rev-vdW-DF2's lattice (a = 2.711, c = 4.276 Å), and is 6.4 Å thick, with its lowest 50% of atoms held. In rev-vdW-DF2's tests of this slab with Cl, CO and an adatom, a finer k-mesh than the energies' moved an energy of adsorption by up to 0.01 eV (0.5%), a wider cell (where the site was the same) by 0.01 eV (0.6%), and more held layers by 0.07 eV (3.3%), where the percentages are of those energies' mean size.", "method": "Plane-wave PAW DFT in our DFT code. rev-vdW-DF2 made the structures and vibrations, from starts that learned potentials proposed, and r²SCAN+rVV10, optB88-vdW and RPBE are single points on those structures. optB88-vdW is close kin to rev-vdW-DF2, so their agreement shows little. RPBE has no dispersion, so it binds large fragments too weakly, to the slab and to each other. A star marks what is adsorbed. Energies are electronic, with no zero-point energy unless they say so. PET-MAD ran with D3 dispersion. The slab is Ru100, with its lowest 50 atoms held, in a cell of 1.59 nm² by 30 Å, with a dipole correction. Its k-mesh is 2×2 shifted for structures and 3×3 shifted for energies, which are extrapolated from a Gaussian smearing of 0.2 eV. Each energy had a search for lower electronic states. rev-vdW-DF2's also tested for a magnet, and the other methods have spin only where it found one. In a bond or a structure the slab's atoms are marked (s) and the layer's (l), and z is from the slab's highest atom under the layer alone. Atoms count as bonded within 1.22 times the sum of their covalent radii plus 0.1 Å, and hollows of different stacking aren't told apart. Wavenumbers are with the slab held still, so by the reduced mass the stretch of a bond to one of its atoms is too low, by up to about half where that atom is much the lighter. The layer is held still too, so the stretch of a heavy atom's bond to one of its light atoms can be several times too low. The layer's copies are spectators, and whatever the equation names is added to them. Every structure has that same count, which stay whole on the slab but are arranged anew, and its energy is taken against the layer alone, as its own search arranged it, which needn't be the lowest way. What is added can squeeze the spectators into the rest of a small cell, which can cost more than on a wide face at this coverage. Only a metal atom that is added, bare or in a complex, may bond to spectators, and not if one of its ligands is their like. Any other bond to one counts as another species, and so as another step. Whether such a layer would form, or last at a process's temperature, isn't tested here.", "the_layer_alone_in_rev-vdW-DF2": {"copies_by_their_bonds": {"C to 1 Ru (×3); C to 3 Ru (×2); H to 1 Ru": 2}}, "known_errors": ["Against 9 binding energies of H, O and small molecules on Ru, Rh and Ir, derived from measurements, the mean absolute error was 0.33 eV (29% of the mean size) in rev-vdW-DF2, 0.49 (43%) in r²SCAN+rVV10, 0.33 (29%) in optB88-vdW and 0.29 (25%) in RPBE. In rev-vdW-DF2, all of them were too strong. RPBE's error is mostly that of NH₃ and two alkanes, which it binds too weakly or not at all. In rev-vdW-DF2, 7 differences between them of over 0.2 eV (0.61 on average) were 25% off, and 100% had the right sign. So rev-vdW-DF2 missed our pass mark (0.2 eV and 25%, with differences under 50% off and 85% right in sign). Trends between faces are barely tested. No measured case had a halogen, a precursor or a large ligand, or was on Mo or a compound.", "In all 26 whole reactions that were checked against tabulated enthalpies (of metal halides, carbonyls and RuO₄), all four methods put the way from the gaseous precursor to the film too far uphill, by a mean 1.6 to 1.9 eV a molecule (47% to 57% of the mean size). Their spread doesn't show this error, and how it's shared among the steps is unknown.", "That check is of clean faces. Among spectators only two values were checked, water's binding among O on Ru and CO's barrier to burning among O on Rh (with 0.44 of a layer, against the measured 0.5), and the mean absolute error was 0.18 eV (20% of the mean size) in rev-vdW-DF2, 0.33 (37%) in r²SCAN+rVV10, 0.18 (21%) in optB88-vdW and 0.27 (30%) in RPBE. These are too few for a pass.", "A lower arrangement may exist. A fragment that is no step's reactant has seldom had such a start.", "Of 161 random states and tops on covered faces, a search twice as long from another seed found one lower by over 0.1 eV for 29 (18%), by 1.12 eV at most, and only a higher one for 25. It found one for 1 of the 2 that had none.", "In 14 random cases with no spin in the narrower cells, VASP's r²SCAN+rVV10 gave the saddles' heights over their two ends within 0.008 eV of this program's on average (1.0% of their mean size), and 0.04 eV at worst."], "search": "The learned potential PET-MAD relaxed 56 starts, and then 32 changes to the lowest. The starts brought the free molecule down onto the layer or into a hole in it, or took its poses from the clean face, so a lower form may lie behind a barrier. One more had DFT's state on the clean face, held while the spectators settled. Another learned potential relaxed the lowest again. DFT relaxed 6 of the proposed structures.", "reaction": "Ru(dmpd)2(g) → Ru(dmpd)2*", "its_energy_eV": {"covered": {"rev-vdW-DF2": -0.99, "r²SCAN+rVV10": -1.36, "optB88-vdW": -1.18, "RPBE": 1.71, "range": "3.07 eV, 234% of their mean size (0.37 eV without RPBE)", "signs": "differ, but only by RPBE's"}, "clean": {"rev-vdW-DF2": -1.45, "r²SCAN+rVV10": -1.95, "optB88-vdW": -1.42, "RPBE": 0.96}}, "rise_from_the_clean_face_eV": {"rev-vdW-DF2": 0.46, "r²SCAN+rVV10": 0.59, "optB88-vdW": 0.23, "RPBE": 0.76, "range": "0.53 eV, 104% of their mean size (0.36 eV without RPBE)", "signs": "agree"}, "in_rev-vdW-DF2": {"bonded": "C to 1 Ru; C to 3 Ru", "bonded_on_the_clean_face": "C to 1 Ru (×2); C to 3 Ru", "bonds_to_the_slab_Å": {"C30–Ru(s)": [2.29], "C31–Ru(s)": [2.18, 2.4, 2.41]}, "own_bonds_Å": {"Ru1–C2": 2.2, "Ru1–C5": 2.18, "C2–C5": 1.43, "C5–C6": 1.51, "Ru1–C10": 2.2, "C5–C10": 1.44, "Ru1–C12": 2.17, "C10–C12": 1.42, "Ru1–C13": 2.11, "C12–C13": 1.45, "C12–C16": 1.51, "Ru1–C20": 2.17, "Ru1–C23": 2.2, "C20–C23": 1.42, "C23–C24": 1.51, "Ru1–C28": 2.21, "C23–C28": 1.42, "C28–C30": 1.46, "C30–C31": 1.5, "C31–H32": 1.15, "C30–C34": 1.52}, "bader_charge_e": -0.3, "bader_charges_e": {"Ru1": 0.68, "C2": -0.11, "C5": -0.08, "C6": 0.03, "C10": -0.11, "C12": -0.06, "C13": -0.1, "C16": 0.03, "C20": -0.21, "C23": -0.05, "C24": 0.04, "C28": -0.12, "C30": -0.1, "C31": -0.32, "C34": 0.0}, "work_function_eV": {"the_layer_alone": 3.85, "with_it": 3.6}, "wavenumbers_cm-1": "40 45 62 62 81 93 119 131 144 175 176 184 189 217 233 237 252 265 270 297 323 330 345 367 381 404 410 414 423 439 447 471 523 539 548 573 592 722 752 772 807 816 845 852 856 864 892 899 902 931 947 962 966 974 978 989 994 1013 1015 1017 1030 1045 1089 1122 1176 1217 1242 1262 1276 1321 1330 1340 1353 1358 1358 1363 1390 1399 1418 1425 1426 1427 1431 1439 1440 1445 1465 1468 1482 2393 2506 2657 2780 2915 2918 2918 2919 2973 2974 2985 2987 2991 3002 3008 3019 3021 3033 3035 3061 3068 3109", "to_the_nearest_spectators_Å": ["H22–H(l) 2.13", "H26–H(l) 2.27"], "structure_Å": "Ru1 0.00 0.00 3.95; C2 1.36 -0.19 5.68; H3 0.78 0.05 6.57; H4 2.35 0.27 5.67; C5 1.26 -1.44 5.00; C6 2.50 -2.08 4.42; H7 3.29 -1.34 4.26; H8 2.89 -2.83 5.13; H9 2.30 -2.60 3.47; C10 0.00 -2.08 4.68; H11 0.08 -2.97 4.05; C12 -1.30 -1.51 4.80; C13 -1.44 -0.24 5.47; H14 -1.05 -0.09 6.48; H15 -2.41 0.26 5.32; C16 -2.46 -2.18 4.11; H17 -2.16 -2.67 3.17; H18 -2.91 -2.94 4.78; H19 -3.24 -1.45 3.87; C20 -1.49 0.90 2.65; H21 -1.20 0.36 1.71; H22 -2.55 0.84 2.88; C23 -0.72 1.95 3.23; C24 -1.35 3.01 4.09; H25 -2.18 2.60 4.68; H26 -1.78 3.80 3.45; H27 -0.62 3.47 4.77; C28 0.70 1.91 3.10; H29 1.23 2.68 3.68; C30 1.58 1.10 2.27; C31 1.28 -0.22 1.63; H32 0.33 -0.79 1.92; H33 2.15 -0.93 1.83; C34 3.04 1.29 2.70; H35 3.73 0.69 2.06; H36 3.19 0.95 3.74; H37 3.33 2.35 2.64; Ru(s) 1.30 1.25 0.01; Ru(s) -0.08 -1.13 -0.13; Ru(s) 2.63 -1.14 -0.13; H(l) -3.92 2.47 2.87; H(l) -0.02 4.34 2.12"}, "run_times": ["a search for a fragment's layers with the learned potential PET-MAD (244 atoms): 5,777 s on 16 vCPUs (AMD EPYC).", "anneals by molecular dynamics, and relaxations with a learned potential, and not DFT (136 atoms): 109 s on one shared H100.", "relaxations with a learned potential, and not DFT, 2 runs (136 to 173 atoms): 1 to 4 s each on one shared H100.", "rev-vdW-DF2 relaxation of a slab in our DFT code, 10 runs (136 to 173 atoms): 282 to 4,412 s each on 16 vCPUs (AMD EPYC, Intel Xeon).", "rev-vdW-DF2 single point on a slab in our DFT code, with a search for lower electronic states, 2 runs (136 atoms): 68 to 847 s each on 16 vCPUs (AMD EPYC).", "a search for a fragment's poses with the learned potential PET-MAD (137 atoms): 585 s on 16 vCPUs (AMD EPYC).", "a search for a fragment's poses among spectators with the learned potential PET-MAD (173 atoms): 1,293 s on 16 vCPUs (Intel Xeon).", "a search for spectators' places around a held fragment with the learned potential PET-MAD (173 atoms): 292 s on 16 vCPUs (Intel Xeon).", "a run of our DFT code that needed more memory, 2 runs (136 to 173 atoms): 353 to 383 s each on 16 vCPUs (AMD EPYC, Intel Xeon).", "rev-vdW-DF2 single point on a slab in our DFT code, with a search for lower electronic states, 2 runs (136 to 173 atoms): 521 to 616 s each on 32 vCPUs (AMD EPYC).", "r²SCAN+rVV10 single point on a slab in our DFT code, with a search for lower electronic states, 2 runs (136 to 173 atoms): 574 to 728 s each on 16 vCPUs (AMD EPYC, Intel Xeon).", "optB88-vdW single point on a slab in our DFT code, with a search for lower electronic states, 2 runs (136 to 173 atoms): 232 to 519 s each on 16 vCPUs (AMD EPYC, Intel Xeon).", "RPBE single point on a slab in our DFT code, with a search for lower electronic states, 2 runs (136 to 173 atoms): 129 to 136 s each on 16 vCPUs (AMD EPYC).", "rev-vdW-DF2 force constants of an adsorbate by finite differences in our DFT code, 7 runs (173 atoms): 1,643 to 6,441 s each on 16 vCPUs (AMD EPYC, Intel Xeon)."]}